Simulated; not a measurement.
{"formula": "AuIn2Te", "space_group": "R-3m", "property": "optical response and colour of a metal", "method": {"name": "r²SCAN+rVV10", "program": "dft", "known_error": "In our tests on 21 metals, its reflectance near 633 nm missed the measured one by 4 percentage points in the median, but by 19 to 28 in copper, TiN and AuAl₂, and in an earlier test by 38 in VN."}, "notes": ["The spectrum is that of independent particles, without local fields or spin–orbit coupling. The free electrons' damping isn't calculated, but taken as 0.1 eV. The transitions between bands are smeared by 0.1 eV, and their lifetimes, which would smooth peaks and dips, are left out.", "A reflectance is a flat surface's at normal incidence, and the colour is that of its mirror reflection in daylight. They and ε are means over polarisations. The film is free-standing and has that mean ε, and the sunlight is AM1.5G. The sphere is far smaller than the wavelength, and a value for a range is a mean over photon energy.", "r²SCAN+rVV10 puts the filled d bands of Au too high, so any transitions from them begin too low, in a true metal by some tenths of an eV.", "The lowest plasmon is taken as the first energy at which ε₁ rises through zero with an ε₂ under 2, or under 5 if that zero is sharp. The strongest peak of energy loss can lie far higher. Over 8 eV ε₁ often grazes zero, so the plasmon can be many eV wide, and another zero could have counted. Its energy hasn't been tested against measurement."], "values": {"unscreened_plasma_energy_of_free_electrons_eV": 6.21, "least_unscreened_plasma_energy_over_polarisations_eV": 5.98, "polarisation_of_plasmon_and_onset": "none, as they are those of the mean ε", "lowest_plasmon_eV": 12.08, "interband_onset_eV": null, "reflectance_percent": {"450 nm": 66, "550 nm": 65, "633 nm": 67, "650 nm": 69}, "permittivity_at_633_nm": {"ε1": -12, "ε2": 19}, "interband_ε2": {"0.5 eV": 59, "0.75 eV": 49, "1 eV": 48, "1.25 eV": 37, "1.5 eV": 28, "2 eV": 19, "3 eV": 11, "5 eV": 4.4}, "plasmonic_quality_−ε1/ε2_at_633_nm": 0.63, "colour_CIELAB": {"L*": 84, "a*": 2, "b*": 0, "C*": 2}, "sunlight_absorbed_by_an_opaque_piece_percent": 29, "daylight_through_a_10_nm_film_percent": 21, "width_of_hyperbolic_range_eV": 0.0, "absorption_of_a_small_sphere_in_water_um2_per_um3": {"400 to 700 nm": 15, "700 to 1350 nm": 3.5}, "mean_interband_ε2_from_800_to_2500_nm": 44}, "structure": {"cell": {"a": 4.16, "c": 20.606}, "sites": [["Au", "3a", 0, 0, 0], ["In", "6c", 0, 0, 0.2608], ["Te", "3b", 0, 0, 0.5]], "relaxed_in": "r²SCAN+rVV10", "starting_structure": "a calculated one from the Alexandria database"}, "ground_state": {"method": "r²SCAN+rVV10", "program": "dft", "energy_above_hull_meV_per_atom": 76, "magnetic_order": "none"}, "notes_on_the_results": {"notes": ["The free electrons' plasma energy is 6.21 eV (6.3 across c and 6.0 along c). With the transitions between bands, the lowest plasmon lies at 12.08 eV, where the mean ε₁ rises through zero and ε₂, with the free electrons' part, is 0.91.", "Up to 8 eV, the mean ε₂ of the transitions between bands has a local peak of 59 at 0.5 eV. It is already over 1 at 0.3 eV, the lowest energy that is looked at, so no onset is given. A clear window, in which it stays under 1 just above the plasmon, is looked for only where the plasmon lies under 5 eV.", "At 633 nm, depending on the polarisation, it reflects 67% across c and 69% along c, a contrast of 2 points.", "The absorption of a small sphere of it in water has no strong, clear peak between 0.5 and 5 eV, but rises to 132 μm² per μm³ by 5 eV. The sphere's plasmon needs ε₁ near −3.5 and a small ε₂.", "The remaining notes are on the crystal's structure and ground state.", "The crystal's relaxation began in space group C2/m with 4 atoms in the primitive cell, and ended within 0.03 Å of the higher symmetry of space group R-3m."]}, "run_times": {"this_property": ["r²SCAN+rVV10 single point with independent-particle optics (4 atoms, 605 k-points, 62 bands, k·p interpolation between the k-points): 48 s on 4 vCPUs (AMD EPYC)."]}}